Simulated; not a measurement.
{"formula": "CaGaSiH", "space_group": "P3m1", "property": "spin–orbit splittings at the band edges", "method": {"name": "r²SCAN with spin–orbit coupling", "program": "dft", "known_error": "In our tests on 11 semiconductors with no atom heavier than tellurium, r²SCAN's split-off energies were typically 5% under the measured ones (in Carrier and Wei, arXiv:cond-mat/0403409), while its gaps are usually too narrow, and its spin splittings have had only one test against measurement (Sakano et al., arXiv:1205.3005)."}, "notes": ["The bands, and so the gap, were made self-consistent with spin–orbit coupling, with no atom moved."], "caution": "The crystal's structure or ground state is in some doubt; see the notes after the results.", "structure": {"cell": {"a": 4.066, "c": 4.757}, "sites": [["Ca", "1a", 0, 0, 0], ["Ga", "1b", "1/3", "2/3", 0.4426], ["Si", "1c", "2/3", "1/3", 0.5626], ["H", "1b", "1/3", "2/3", 0.0784]], "relaxed_in": "r²SCAN", "starting_structure": "a calculated one from the Materials Project"}, "values": {"r²SCAN_gap_without_the_coupling_eV": 0.5, "r²SCAN_gap_with_the_coupling_eV": 0.49, "valence_top_at": "A", "conduction_bottom_at": "M", "valence_spin_splitting_meV": 0, "valence_spin_splitting_coefficient_α_eV_Å": 0.07, "conduction_spin_splitting_meV": 0, "conduction_spin_splitting_coefficient_α_eV_Å": 0.18}, "ground_state": {"method": "r²SCAN", "program": "dft", "energy_above_hull_meV_per_atom": 16, "magnetic_order": "none"}, "notes_on_the_results": {"notes": ["Without the coupling, the valence edge at A has three levels within 241 meV. With it, the second pair of levels there lies 206 meV lower than the first, and the third 280 meV lower. The closest fit to one threefold level has a split-off energy of 95 meV. That doesn't count as a value, since unrelated levels can fit an energy so far under their spread by chance.", "Without the coupling, the conduction edge isn't a threefold level that lies clear of the other bands, so it gets no split-off energy.", "Spins at the valence edge: the band's two branches lie within 1 meV of each other. Near A they part by 2αk, with a linear coefficient α of 0.07 eV Å across [0 0 1] and next to nothing along it. The spins circle round the point at right angles to k, in Rashba's pattern. Their component along any one axis makes up at most 50% of their squared length, with each direction of k weighted by its splitting squared. Rashba's pattern makes up 100% of the spins' squared length, with the same weights.", "Spins at the conduction edge: the band's two branches lie within 1 meV of each other. Near M they part by 2αk, with a linear coefficient α of 0.18 eV Å along [0 1 0] and next to nothing across it. The spins keep mostly to one axis, along [2 1 −1]. Their component along it makes up 99% of their squared length, with each direction of k weighted by its splitting squared. The points that are equivalent to it, or nearly, have other axes, and over them all the share is 36%. Rashba's pattern makes up 51% of the spins' squared length, with the same weights.", "The remaining notes are on the crystal's structure and ground state.", "In r²SCAN, a gap as narrow as this crystal's is often half the real one, or less."]}, "run_times": {"this_property": ["r²SCAN+SOC single point with band energies (4 atoms, 288 k-points, with a search for the band edges over many further k-points): 18 s on 4 vCPUs (Intel Xeon)."]}}